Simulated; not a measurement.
{"formula": "Mg3VO4", "space_group": "Cmmm", "property": "vacancy", "of": {"defect": "Mg vacancy", "site": ["Mg", "4f", 0.25, 0.25, 0.5], "charge": 0}, "method": {"name": "r²SCAN+U (U = 1 eV on V) supercell, relaxed in a fixed cell", "program": "dft", "known_error": ""}, "notes": ["It is in an antiferromagnetic supercell of 96 atoms that repeats every 10.4 Å.", "In the compound the chemical potential of Mg is at most its element's, and wherever it is lower, the vacancy costs less by as much.", "Only the neutral defect was calculated, though in a crystal with a gap a charged one may cost less.", "An element's sites are numbered in the order in which the structure lists them.", "The remaining notes are on the crystal's structure and ground state.", "In our tests on oxides, the gap in r²SCAN with a U missed measured ones by 0.5 eV on average, and was about as often too wide as too narrow.", "r²SCAN+U can choose the wrong magnetic order, or give one to a crystal that really has none."], "caution": "The crystal's structure or ground state is in some doubt; see the notes after the results.", "values": {"formation_energy_with_its_atom_put_in_its_element_eV": 2.82, "element_as": "hcp Mg (space group P6_3/mmc)", "change_of_net_moment_muB": 2.0}, "structure": {"cell": {"a": 6.017, "b": 8.494, "c": 2.976}, "sites": [["Mg", "2a", 0, 0, 0], ["Mg", "4f", 0.25, 0.25, 0.5], ["V", "2b", 0.5, 0, 0], ["O", "4h", 0.2414, 0, 0.5], ["O", "4i", 0, 0.2467, 0]], "relaxed_in": "r²SCAN+U (U = 1 eV on V)", "starting_structure": "a calculated one from the Open Quantum Materials Database"}, "ground_state": {"method": "r²SCAN+U", "program": "dft", "energy_above_hull_meV_per_atom": 6, "magnetic_order": "antiferromagnetic"}, "notes_on_the_results": {"notes": ["Of the sites that DFT relaxed, the cheapest is Mg2.", "Relaxing moves the nearest atoms: 6 O by 0.13 Å outwards.", "The crystal's gap in r²SCAN+U is 2.54 eV, and the vacancy leaves 2.0 empty states in it, about 0.5 eV above the valence band, and 2.0 empty states in it, about 1.7 eV above the valence band, and 2.0 empty states in it, about 2.2 eV above the valence band.", "If Mg's charge in the crystal is +2, as was assumed, its vacancy leaves two holes. A U can hold them on single atoms, so relaxations were started with them on chosen atoms, and with none chosen. In the lowest, they go mainly to 2 V at 3.0 Å from the empty site. The moment within those atoms' spheres is 1.5 μB, against 2.2 in the crystal. Of the four starts, one ended in that state. The start on 2 V at 3.0 Å ended with them on 2 V at 3.0 Å, 0.32 eV higher, and with a net moment of 0.0 μB in the cell against the lowest's 2.0. The start on 2 V at 5.2 Å ended with them partly on 4 V at 3.0 Å, 0.21 eV higher, and with a net moment of 0.0 μB in the cell against the lowest's 2.0. The start with none chosen ended with them partly on 4 V at 3.0 Å, 0.21 eV higher, and with a net moment of 0.0 μB in the cell against the lowest's 2.0. No start put a lone hole on a single anion. Other placements may be lower.", "A learned potential (PET-OMat) gave DFT its first guesses, and found no other low minimum by pushing the atoms around this vacancy. Two further starting structures for DFT, on one of the sites, had a new bond between two of the vacancy's anions. Those gave no clearly lower form. Also relaxed: another Mg2, 0.16 eV higher (its largest move is O's 0.15 Å); Mg1, 0.23 eV higher (its largest move is O's 0.16 Å).", "The remaining notes are on the crystal's structure and ground state.", "The lowest calculated mixture of competing phases rests on the fitted energy of V, with which that metal's compounds are usually off by 0.1 eV for each of its atoms, and seldom by over 0.3. Alloys and other metal-rich compounds of V are left out in r²SCAN+U, and one of them might lower the mixture."]}, "run_times": {"this_property": ["The learned potential PET-OMat, relaxations of a supercell with a vacancy (95 atoms, 3 defect positions): 71 s on 16 vCPUs (AMD EPYC).", "r²SCAN+U relaxation in a fixed cell, 18 runs (8 k-points, spin-polarised): from 76 s (95 atoms, 8 steps) to 15 min (95 atoms, 14 steps) on 16 vCPUs (Intel Xeon), summing to 92 min.", "r²SCAN+U single point (16 atoms, 48 k-points, spin-polarised): 20 s on 4 vCPUs (Intel Xeon).", "r²SCAN+U single point, 2 runs (spin-polarised): 8 s (16 atoms, 162 k-points) and 3.2 min (95 atoms, 3×3×3 k-mesh) on 16 vCPUs (Intel Xeon).", "Together these used 26 vCPU-hours.", "Its runs, timed or not, include those on the perfect crystal, but not any shared ones behind its element's energy."]}}